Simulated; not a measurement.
{"formula": "KRhSeS", "space_group": "R3m", "property": "relaxed structure and formation energy", "method": {"name": "r²SCAN", "program": "dft", "known_error": "On compounds other than oxides and halides in our tests, it missed measured formation enthalpies by 0.06 eV per atom and volumes by 1.6% on average. Its competing phases and elements may have used any of our builds. Put on one zero, their energies agreed within 0.13 meV per atom in nine of ten, but about one magnetic run in fifty ended in another state."}, "notes": ["A learned potential took the relaxation's first steps, and DFT finished it. No distortion of lower symmetry was looked for, except any that an order of spins or orbitals brings, so the crystal may be unstable against one.", "The hull is built from a list of measured and predicted phases of these elements, in the same method. Most of those were relaxed by a learned potential and then loosely by DFT, which in a few left the potential's cell as it was.", "In our tests the cohesive energies of 22 transition metals missed by 0.4 eV per atom on average, and a compound carries its elements' errors in proportion.", "The formation energy is relative to bcc K, fcc Rh, trigonal Se and orthorhombic S₈.", "Our list of phases has no other structure of this formula, so none was compared.", "The gap in r²SCAN is typically 20 to 30% too narrow, by our tests."], "structure": {"cell": {"a": 3.747, "c": 21.329}, "sites": [["K", "3a", 0, 0, 0], ["Rh", "3a", 0, 0, 0.1607], ["Se", "3a", 0, 0, 0.5523], ["S", "3a", 0, 0, 0.7731]], "relaxed_in": "r²SCAN", "before_relaxation": {"source": "a calculated one from the Alexandria database", "space_group": "R3m", "cell": {"a": 3.794, "c": 21.293}, "sites": [["K", "3a", 0, 0, 0], ["Rh", "3a", 0, 0, 0.1608], ["Se", "3a", 0, 0, 0.5517], ["S", "3a", 0, 0, 0.774]]}}, "values": {"formation_energy_eV_per_atom": -0.888, "energy_above_hull_meV_per_atom": 20, "cohesive_energy_eV_per_atom": 3.83, "band_gap_eV": 1.2, "gap_is_direct": false, "least_direct_gap_eV": 1.35, "density_g_per_cm3": 4.86, "volume_Å3_per_atom": 21.61, "magnetic_order": "none", "dimensions_of_bonding": 3, "is_polar": true, "nearest_neighbours_Å": {"Rh–S": 2.45, "Rh–Se": 2.49, "K–S": 3.14}, "neighbours": {"K": "3 S at 3.14 Å and 3 Se at 3.26 Å [distorted KS₃Se₃ trigonal prism]", "Rh": "3 S at 2.45 Å and 3 Se at 2.49 Å [RhS₃Se₃ octahedron, angles 82 to 100°]", "Se": "3 Rh at 2.49 Å and 3 K at 3.26 Å", "S": "3 Rh at 2.45 Å and 3 K at 3.14 Å"}, "shortest_distances_of_other_pairs_Å": {"K–Rh": 3.43, "K–K": 3.75, "Rh–Rh": 3.75}, "lowest_mixture_of_other_formulas": [{"formula": "KRhS2", "space_group": "R-3m", "share_of_atoms": 0.5, "formation_energy_eV_per_atom": -0.945, "structure_is_from": "Alexandria"}, {"formula": "KRhSe2", "space_group": "P-3m1", "share_of_atoms": 0.5, "formation_energy_eV_per_atom": -0.872, "structure_is_from": "Alexandria"}], "energy_above_that_mixture_meV_per_atom": 20}, "notes_on_the_results": {"notes": ["Through its 3 Se and 3 S, Rh shares edges with 6 Rh. That count leaves out K.", "No moments survive from a start with parallel spins.", "The band gap is indirect, from a point near k = (0, 0.14, 1.33) to a point near k = (0, 0.26, 0.96). At their nearest, the two edges' k-points lie 0.25 Å⁻¹ apart. The least direct gap lies at a point near k = (0, 0.23, 1). Here k is in the reciprocal axes of the conventional cell."]}, "run_times": {"relaxation_and_ground_state": ["The learned potential PET-MAD, first guess at the structure, which DFT may not use (4 atoms): 11 s on 4 vCPUs (AMD EPYC).", "r²SCAN single point, 2 runs (4 atoms): 4 s (500 k-points) and 6 s (108 k-points, spin-polarised) on 4 vCPUs.", "r²SCAN relaxation (4 atoms, 108 k-points, 6 steps): 4 s on 4 vCPUs (AMD EPYC).", "r²SCAN single point with band energies, 2 runs (4 atoms, 108 k-points): 4 s (bands at 96 k-points) and 6 s (bands at 36 k-points) on 4 vCPUs.", "Together these used 2.3 vCPU-minutes."]}}